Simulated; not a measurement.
{"formula": "SrPdSn3", "space_group": "I4mm", "property": "phonon-limited electrical resistivity", "method": {"name": "Harmonic phonons and their coupling to the electrons by linear response in PBEsol, with spin–orbit coupling, and then the Boltzmann equation, whose result our own script scales to the converged plasma energy", "program": "dft", "known_error": "In our tests on 16 heavy metals it gave 0.6 to 1.3 times the measured resistivities, and typically 0.85 times."}, "notes": ["The mesh of phonons stands for a supercell 11 Å wide. The electrons' smearing of 0.4 eV, with which the phonons were calculated, can hide a weak charge-density wave. For the sums over the Fermi surface, the phonons and their coupling were interpolated onto a much denser mesh.", "The resistivity that is given without an axis is the inverse of the conductivity's mean over directions, the mean free path is a mean too, and the plasma energy a root mean square.", "In our tests on 19 superconductors, which were without spin–orbit coupling, λ in PBEsol missed the value inferred from experiment by a factor of 1.4 on average.", "It's in PBEsol since the DFT code's linear response in r²SCAN doesn't take spin–orbit coupling."], "caution": "Some of these results are doubtful; see the notes after them.", "values": {"resistivity_300K_microohm_cm": 24, "resistivity_by_axis_300K_microohm_cm": {"a": 21, "c": 32}, "resistivity_rise_300K_percent_per_K": 0.34, "resistivity_77K_microohm_cm": 5.0, "resistivity_of_8nm_wire_along_best_of_three_axes_300K_microohm_cm": 41, "current_weighted_mean_free_path_300K_nm": 9.1, "drude_lifetime_300K_fs": 11, "electronic_thermal_conductivity_by_wiedemann_franz_300K_W_per_m_K": 31, "plasma_energy_eV": 4.4, "plasma_energy_by_axis_eV": {"a": 4.7, "c": 3.8}, "root_mean_square_fermi_speed_1e6_m_per_s": 0.75, "states_of_both_spins_at_fermi_level_per_eV_per_atom": 0.34, "electron_phonon_coupling_lambda": 0.4, "transport_electron_phonon_coupling": 0.39, "phonon_energy_below_which_half_of_the_transport_coupling_lies_meV": 9.4, "phonon_energy_below_which_half_of_the_resistivity_at_77K_lies_meV": 8.4}, "structure": {"cell": {"a": 4.831, "c": 11.286}, "sites": [["Sr", "2a", 0, 0, 0], ["Pd", "2a", 0, 0, 0.3535], ["Sn", "2a", 0, 0, 0.585], ["Sn", "4b", 0, 0.5, 0.2498]], "relaxed_in": "r²SCAN", "starting_structure": "a measured one from the Crystallography Open Database"}, "ground_state": {"method": "r²SCAN", "program": "dft", "energy_above_hull_meV_per_atom": 0, "magnetic_order": "none"}, "notes_on_the_results": {"notes": ["The values aren't for the structure given, but for the one to which it relaxes again in PBEsol without spin–orbit coupling, where its volume is 2.4% smaller.", "In μΩ cm, the resistivity is 1207 times the transport coupling, λ_tr, over the square of the plasma energy in eV, times 0.98 for how fully 300 K excites the phonons, and times 0.99 for the rest: the current favours the states that scatter least, and the bands change within kT of the Fermi level. The rise with temperature and the value at 77 K are by Ziman's formula, which at 77 K lay 10 to 80% above the full Boltzmann equation in our tests.", "The wire is a square one along a, the best of three directions at right angles, whose walls scatter every electron diffusely. Wires in other directions may differ: in our two tests on cubic metals, they gave up to 7% more in NiAl, and about twice as much in ReO₃.", "The mean free path isn't scaled to the converged plasma energy, and its convergence with the mesh for the Fermi surface wasn't checked. With an eighth of the points on the mesh for the Fermi surface, the resistivity comes out 6% lower, and changes by up to 8% along single directions, and the wire's differs by 6%. That is usually mostly the coarser mesh's own error, and no error bar. The full mesh's density of states is within 3% of the converged one. The phonons' own mesh wasn't refined. The phonons were calculated directly at none of the wavevectors that would double the primitive cell, so an instability there could be missed."]}, "run_times": {"this_property": ["PBEsol single point, 2 runs (5 atoms): 7 s (75 k-points) and 16 s (864 k-points) on 4 vCPUs (AMD EPYC).", "PBEsol relaxation (5 atoms, 288 k-points, 5 steps): 16 s on 4 vCPUs (AMD EPYC).", "PBEsol+SOC DFPT electron–phonon coupling with its ground state, Boltzmann resistivity and Eliashberg equations (5 atoms, 243 k-points, 9-point q-mesh, 4,608-point fine k- and q-mesh): 53 min on 60 vCPUs (Intel Xeon).", "Together these used 53 vCPU-hours."]}}